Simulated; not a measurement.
{"formula": "Ba4Ga6O12S", "space_group": "I-43m", "property": "effective masses", "method": {"name": "r²SCAN without spin–orbit coupling or phonons, as the bare bands' conductivity masses, averaged over each edge's carriers at 300 K", "program": "The DFT code and BoltzTraP2 26.3.1", "known_error": "We have no test on bands as narrow as its holes', whose masses depend strongly on the functional, and whose real carriers often hop as small polarons, while in our tests the electrons' masses of 12 semiconductors were 8% off HSE06's."}, "notes": ["The distance to the next band is the least at one k-point, among the states within 0.1 eV of the edge.", "A density-of-states mass gives the effective density of states at 300 K, and can lie under the conductivity mass where a band isn't parabolic.", "The remaining notes are on the crystal's structure and ground state.", "The gap in r²SCAN is typically 20 to 30% too narrow, by our tests."], "structure": {"cell": {"a": 9.729}, "sites": [["Ba", "8c", 0.1849, 0.1849, 0.1849], ["Ga", "12d", 0.25, 0.5, 0], ["O", "24g", 0.1577, 0.1577, 0.4543], ["S", "2a", 0, 0, 0]], "relaxed_in": "r²SCAN", "starting_structure": "a calculated one from the Open Quantum Materials Database"}, "values": {"electron_mass_mₑ": 0.42, "electron_density_of_states_mass_mₑ": 0.42, "effective_density_of_conduction_states_at_300_K_per_cm3": 6.8e+18, "conduction_bottom_at": "Γ", "distance_to_the_next_conduction_band_eV": 1.94, "hole_mass_mₑ": 40, "hole_density_of_states_mass_mₑ": 34, "effective_density_of_valence_states_at_300_K_per_cm3": 4.9e+21, "valence_top_at": "N", "distance_to_the_next_valence_band_eV": 0.0}, "ground_state": {"method": "r²SCAN", "program": "dft", "energy_above_hull_meV_per_atom": 40, "magnetic_order": "none"}, "notes_on_the_results": {"notes": ["The valence band comes within 0.02 eV of its top at Γ too."]}, "run_times": {"this_property": ["r²SCAN single point with band energies, 2 runs (23 atoms, 3×3×3 k-mesh): 20 s (bands at 10 k-points) and 26 s (bands at 8 k-points) on 4 vCPUs (AMD EPYC).", "r²SCAN single point with band energies, 4 runs (23 atoms, 3×3×3 k-mesh): from 14 s (bands at 22 k-points) to 80 s (bands at 320 k-points) on 16 vCPUs (AMD EPYC), summing to 3.0 min.", "BoltzTraP2, band interpolation and Boltzmann transport (23 atoms, 4 bands, 62 irreducible k-points): 3 s on 4 vCPUs (AMD EPYC).", "Together these used 50 vCPU-minutes."]}}